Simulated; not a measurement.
{"material": "amorphous Al₇₃Hf₂₇ oxynitride with 17% N", "nominal_atomic_percent": {"Al": 29.12, "Hf": 10.77, "N": 10.22, "O": 49.89}, "how_its_cells_were_made": "The learned potential PET-MAD-S 1.6 cooled 6 melts of about 98 atoms (starting temperature 3900 to 4400 K) at 86 to 97 K/ps, with its pressure corrected to DFT's, to 45% of their starting temperature, and then to 300 K in a few ps. VASP, in r²SCAN+rVV10 without spin, then relaxed each glass's atoms and volume at 0 K. Springs kept the hot anions from pairing. So fast a quench leaves more disorder than a real glass has, and the composition may really crystallise or unmix.", "cell": "Number 6 of 6. One cell's values scatter about the glass's.", "atoms_in_the_cell": {"Al": 30, "Hf": 10, "N": 10, "O": 50}, "structure": {"method": "A learned potential's quench, last relaxed in r²SCAN+rVV10 by our DFT code.", "cubic_cell_side_angstrom": 10.309, "positions_angstrom": {"Al": [[4.17, 5.61, 0.37], [2.25, 7.51, 8.86], [7.79, 10.01, 7.83], [5.62, 0.95, 8.06], [2.88, 4.53, 8.19], [10.03, 3.04, 0.32], [4.48, 2.87, 3.27], [3.45, 4.67, 5.38], [3.6, 9.31, 6.45], [0.73, 9.81, 8.37], [3.45, 9.09, 3.98], [1.99, 4.12, 1.39], [6.74, 3.59, 1.09], [9.99, 6.15, 0.32], [5.19, 0.98, 0.68], [6.63, 1.86, 5.41], [4.03, 6.22, 3.23], [0.6, 2.31, 7.7], [3.1, 2.29, 9.77], [0.11, 5.6, 3.43], [0.7, 0.09, 5.24], [3.58, 2.07, 6.75], [1.75, 3.15, 4.23], [5.96, 4.01, 6.95], [8.29, 2.99, 8.57], [6.89, 5.81, 9.36], [6.76, 0.88, 3.0], [10.1, 4.69, 6.03], [5.43, 8.19, 9.49], [4.83, 6.61, 6.85]], "Hf": [[9.3, 2.73, 3.37], [7.03, 5.4, 4.1], [6.44, 8.18, 1.9], [6.94, 8.57, 5.24], [9.43, 7.49, 8.13], [1.53, 1.12, 2.12], [1.61, 7.06, 5.92], [9.82, 8.4, 3.0], [9.1, 0.07, 0.62], [3.13, 9.07, 0.93]], "N": [[9.28, 9.6, 8.97], [9.7, 1.83, 1.67], [2.38, 2.73, 8.01], [2.16, 9.2, 5.3], [0.57, 9.64, 1.64], [0.69, 1.67, 4.18], [3.72, 7.3, 10.06], [1.51, 4.67, 5.32], [4.32, 4.81, 7.01], [5.15, 9.41, 0.8]], "O": [[5.28, 2.62, 1.65], [5.41, 2.31, 6.82], [3.09, 0.04, 2.86], [7.11, 4.34, 8.19], [6.96, 0.24, 6.18], [4.67, 4.54, 3.96], [5.76, 6.46, 2.77], [9.91, 2.1, 9.15], [2.8, 2.91, 2.72], [6.16, 6.61, 5.63], [8.35, 8.86, 1.64], [0.52, 4.64, 0.32], [9.61, 3.4, 7.11], [3.95, 0.45, 7.28], [8.02, 8.39, 6.98], [0.76, 7.09, 4.05], [9.17, 4.76, 4.46], [5.48, 1.63, 4.03], [3.17, 5.4, 1.87], [5.84, 4.92, 0.26], [9.93, 6.33, 6.56], [7.96, 7.31, 3.91], [6.88, 3.74, 5.46], [1.57, 2.54, 0.53], [3.28, 4.23, 9.94], [3.56, 7.88, 2.7], [7.42, 1.47, 8.3], [3.53, 7.79, 7.31], [6.71, 7.34, 0.14], [9.62, 9.48, 4.64], [4.82, 8.96, 5.2], [7.07, 0.96, 1.25], [8.67, 6.11, 9.42], [7.51, 4.01, 2.63], [0.61, 7.28, 9.72], [1.96, 5.96, 7.88], [3.29, 2.76, 5.17], [0.66, 0.69, 7.0], [3.25, 0.89, 0.62], [6.11, 9.59, 8.53], [5.84, 6.81, 8.28], [4.9, 1.84, 9.43], [9.75, 6.45, 2.02], [8.2, 3.47, 0.03], [6.6, 9.53, 3.45], [0.72, 4.09, 2.79], [2.16, 9.37, 9.32], [7.94, 1.57, 4.14], [0.89, 8.3, 7.43], [3.44, 6.46, 4.97]]}}, "density": {"method": "The volume that VASP's r²SCAN+rVV10 gave after the learned potential's quench.", "known_error": "It was 4% from the measured density (root mean square) in 45 oxide glasses and dense films.", "g_per_cm3": 5.36}, "thermal_conductivity": {"method": "Calculated by the harmonic theory of Allen and Feldman, in r²SCAN+rVV10 without spin, by our plane-wave PAW DFT code. That relaxed the cell's atoms again at its volume, to 0.003 eV/Å, and found its force constants by perturbation theory, at 500 eV and Γ. They were interpolated to 4×4×4 wavevectors, with the long-ranged forces of the Born charges. A mode's diffusivity sums its couplings to the others by the heat flux, and we gave that sum's delta function a Gaussian's standard deviation of 1.5 meV, which is four spacings of the lower half of the modes. The modes have Bose–Einstein statistics, and the structure is frozen at every temperature. Anharmonicity, the long free paths of sound waves, any electrons' heat and a film's interfaces are left out.", "known_error": "It usually reads low, and it failed its check on films. For about 55 bulk oxide glasses at room temperature, it gave a median 0.8 of the measured value, and 0.65 to 1.1 for eight in ten. About a quarter of those were measured as diffusivities, which we multiplied by our own heat capacities. For 19 oxide and nitride films the median was 0.8 too, but that range was 0.5 to 1.6, and it predicted the changes between one laboratory's films no better than assuming none. In–Zn and In–Ga–Zn oxides read 0.45 to 0.75, and no oxide of Hf or Zr could be checked. Other temperatures are nearly unchecked, and the cold values can be much lower still, as Si₃N₄'s was at 100 K.", "at_300_k_w_per_m_k": 1.11, "along_x_y_and_z_at_300_k_w_per_m_k": [1.05, 1.17, 1.12], "by_temperature_w_per_m_k": {"100 K": 0.408, "150 K": 0.653, "200 K": 0.85, "250 K": 1.0, "300 K": 1.11, "400 K": 1.26, "500 K": 1.34, "600 K": 1.39}}, "dielectric_response": {"method": "Perturbation theory in r²SCAN+rVV10 by our DFT code, on a shifted 2×2×2 mesh, with the ions' part from the harmonic modes at Γ. One soft mode can dominate that part in a cell.", "known_error": "These weren't themselves checked against measurements. In 356 oxide cells both constants were a median 2% above those of a method in VASP, whose static constant erred by about 25% against measured oxides. That one was 1.6 to 1.8 times too high for five of nine films with much La or Zr, and only 0.4 to 0.6 of the four highest measured constants, those of Nb₂O₅, SrTa₂O₆, LaLuO₃ and a bismuth borate.", "electronic_dielectric_constant": 3.67, "static_dielectric_constant": 13.0, "mean_born_charges_e": {"Al": 2.83, "Hf": 4.57, "N": -2.51, "O": -2.11}}, "run_times": ["r²SCAN+rVV10 relaxation, perturbation theory with a field and Allen–Feldman sums in our DFT code (100 atoms): 515 s on 16 vCPUs (AMD EPYC)."]}